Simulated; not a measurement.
{"material": "amorphous SiO₂/largely crystalline HfO₂ with an oxide layer of 75% Al and 25% Te", "family": "dipole layers between amorphous silica and largely crystalline hafnia", "design": {"dopant": "Al", "codopant": "Te", "share": 25}, "added_cations_1e14_per_cm2": {"Al": 5.44, "Te": 1.81}, "method": "Learned potentials made this structure. NEP89 quenched the two films, and PET-MAD relaxed them, and then, with every mass set to 25 u, melted the middle of the stack at 5000 K, held it at 3200 K for 4.5 ps, cooled it to 1400 K in 9 ps and then to 100 K, and relaxed it. r²SCAN at 500 eV (PAW, Γ point, dipole correction) then relaxed it for up to 12 steps, towards 0.12 eV/Å. Atoms tagged 0 stayed where the potentials put them, and those tagged 2 moved as one body. The undoped stacks' and crystalline oxides' values were calculated beforehand in the DFT code, with the same PAW files. A threshold shift is the vacuum step of a blank, which is the same stack with a layer of HfO₂, less this stack's.", "check_against_measurements": "This method missed its check: for six elements, differences between mean shifts were 0.32 V off, where 0.25 was allowed and predicting no change gives 0.44. That supports a large change's direction, and not its size. The other quantities are unchecked. Measured with Al alone, in other stacks: +40 mV for each 10¹⁴/cm² (Suarez-Segovia et al., IEEE Electron Device Letters), and +0.12 V for 0.56 nm of its oxide (Zheng et al., IEEE Transactions on Electron Devices, 2022). No measured shift was compared for Te.", "limits": "There is no silicon channel, gate metal or fixed charge, and the layer was put at the interface by hand. The potentials have no explicit long-range electrostatics. PET-MAD's energies favour large dipoles more than r²SCAN's do, so it probably exaggerates differences between layers. The slab's free faces can set its gap. The melt's height is fixed by an assumed volume for each oxide, which the added thickness mostly repeats.", "note": "This is one small glass. Its step scatters from glass to glass by 0.6 to 1.2 V, depending on the layer, so only the mean of many is a prediction. A state's shares are as the DFT code divides it among the atoms, and another division would give other shares.", "zero_of_the_shifts": "The blank only adds HfO₂ to HfO₂, which should shift nothing, yet its vacuum step lies 0.26 ± 0.05 V from that of the stack with no layer, for an unknown cause. So the zero of these shifts is unsure by about that much, and those from the blank were mostly more negative than the measured ones. This layer's mean shift is negative from the blank and positive from the stack with no layer, so the calculation doesn't show which way it moves a threshold.", "threshold_shift_of_all_cells_V": {"mean": -0.056, "standard_error": 0.079, "cells": 127, "mean_from_the_stack_with_no_layer": 0.21}, "left_out_of_the_mean_because": "the gap was under 0.2 eV", "r2SCAN": {"vacuum_step_hafnia_less_silica_eV": -4.224, "slab_gap_eV": 0.031, "highest_filled_state_shares": {"O": 0.96, "Si": 0.04, "Hf": 0.0, "Al": 0.0, "Te": 0.0}, "lowest_empty_state_shares": {"O": 0.42, "Si": 0.0, "Hf": 0.58, "Al": 0.0, "Te": 0.0}, "threshold_shift_V": 2.549, "largest_force_left_eV_per_angstrom": 0.048, "dopants": {"Al": {"effective_coordination_number": 4.06, "oxygen_bond_angstrom": 1.79, "share_of_its_oxygens_on_Si": 0.24, "share_of_its_oxygens_on_Hf": 0.67}, "Te": {"effective_coordination_number": 2.98, "oxygen_bond_angstrom": 1.906, "share_of_its_oxygens_on_Si": 0.33, "share_of_its_oxygens_on_Hf": 0.67}}, "Si_O_Si_bridges": 44, "oxygens_on_one_Si": 8, "O_O_bonds": 0}, "structure_from_the_learned_potentials": {"cell_angstrom": [10.5, 10.5, 29.0], "elements": "O O O Si O O O Si Si Si O O O O Si O O O O O O O O O O Si Si O O O Si Si O Si O O Si O O O Si Si Si O Si O O Si O O O O O O O O Si O Si O O Si Si O Si O Si Si O Si O O O Hf O O Hf O O Hf O O O Hf O O Hf Hf Hf O O Hf Hf O O O Hf Hf O O O O O O O Hf O Hf Hf Hf O O O O O O O Hf O O Hf O O Hf O Hf O O O Hf Hf O Hf O O O O O O O O Hf Hf O Al Te O Al Al O O O O O O O Al Al O O O Al O O Te", "tags": "100111011010110110000010100110101110001000001010011100100010110000110111221221111112122221112211212222122111121212221111221121111111212112222121111111111111111111111", "positions_angstrom": [[10.097, 2.242, 11.02], [8.244, 7.063, 5.23], [1.873, 1.411, 7.049], [2.41, 6.215, 11.844], [1.126, 5.911, 12.753], [2.266, 6.076, 10.235], [1.326, 9.439, 7.318], [6.628, 6.452, 10.664], [10.436, 2.969, 9.601], [7.905, 9.722, 8.525], [5.609, 0.752, 13.397], [9.821, 8.393, 6.508], [7.74, 7.369, 11.409], [9.963, 6.766, 15.448], [4.308, 3.884, 6.438], [2.627, 1.474, 11.171], [4.159, 3.484, 10.828], [9.495, 9.501, 8.855], [7.973, 9.884, 5.314], [5.726, 4.216, 5.715], [7.394, 2.097, 5.582], [3.8, 10.243, 7.543], [9.905, 0.649, 13.123], [7.485, 3.846, 7.631], [7.301, 5.904, 9.309], [7.238, 3.66, 6.018], [0.405, 1.994, 6.798], [7.932, 2.41, 12.461], [6.179, 5.136, 11.508], [1.698, 5.361, 7.785], [4.451, 8.309, 11.772], [2.68, 9.256, 8.166], [1.563, 3.282, 9.679], [2.651, 10.382, 11.054], [10.268, 3.078, 13.687], [7.784, 0.582, 7.644], [1.443, 4.853, 6.254], [3.001, 4.612, 5.744], [3.642, 5.297, 12.501], [8.394, 4.509, 5.24], [8.338, 4.94, 8.489], [3.43, 1.327, 7.438], [1.965, 6.646, 8.724], [0.536, 7.417, 8.781], [7.974, 8.977, 11.392], [4.382, 4.26, 8.042], [9.44, 4.264, 9.492], [0.031, 8.687, 7.91], [7.431, 8.528, 7.486], [2.216, 9.764, 9.633], [4.153, 9.814, 11.264], [5.192, 8.491, 13.195], [0.649, 3.451, 6.161], [0.347, 5.81, 5.451], [7.273, 9.63, 10.041], [4.195, 2.248, 6.351], [9.213, 5.822, 5.766], [9.158, 5.789, 7.393], [4.844, 4.374, 11.935], [9.852, 1.128, 5.918], [1.552, 9.913, 12.134], [9.524, 2.176, 12.568], [8.248, 0.815, 6.09], [3.086, 7.684, 8.105], [8.273, 8.459, 6.071], [10.147, 2.132, 8.194], [0.012, 9.803, 12.499], [3.001, 2.625, 10.089], [3.798, 1.894, 8.91], [6.07, 9.758, 13.719], [2.997, 7.694, 12.072], [5.282, 7.409, 10.682], [9.205, 1.004, 21.495], [5.281, 9.841, 22.195], [9.147, 10.348, 16.968], [4.007, 2.698, 23.393], [5.48, 6.162, 21.883], [3.59, 2.591, 19.354], [9.517, 7.779, 21.005], [3.054, 4.591, 19.432], [7.094, 3.329, 17.501], [8.851, 2.147, 18.937], [7.557, 1.902, 15.062], [2.901, 7.724, 23.139], [6.442, 8.174, 17.815], [1.113, 4.374, 21.7], [5.374, 2.628, 21.853], [7.834, 0.962, 23.031], [0.443, 6.371, 21.683], [3.979, 0.973, 17.446], [0.892, 2.209, 19.881], [7.541, 0.647, 19.682], [2.66, 4.377, 23.002], [3.462, 9.679, 23.588], [8.942, 3.817, 21.155], [7.226, 6.756, 20.892], [0.042, 2.573, 21.96], [2.586, 0.814, 19.389], [6.08, 8.11, 22.684], [6.929, 5.949, 23.38], [3.867, 4.282, 21.357], [6.395, 4.347, 21.476], [4.399, 4.464, 17.864], [8.795, 9.483, 22.993], [1.206, 8.319, 22.23], [0.265, 5.903, 17.369], [1.488, 0.488, 17.727], [5.125, 9.644, 17.05], [7.783, 4.022, 19.315], [8.056, 7.583, 22.554], [3.883, 9.701, 19.285], [9.203, 2.632, 23.512], [2.045, 2.099, 15.362], [1.53, 2.707, 23.565], [1.631, 6.133, 23.444], [1.185, 0.716, 22.024], [6.764, 9.327, 20.293], [7.827, 7.831, 19.278], [1.283, 9.553, 19.865], [1.847, 6.325, 20.166], [10.292, 9.812, 21.431], [3.934, 7.752, 21.481], [9.508, 7.554, 18.048], [5.212, 2.546, 17.91], [6.218, 0.019, 23.77], [5.437, 6.28, 17.579], [1.479, 4.374, 18.206], [0.709, 4.752, 15.639], [5.337, 3.571, 13.358], [3.042, 7.888, 19.405], [8.306, 1.708, 16.773], [6.551, 0.654, 17.886], [7.967, 4.275, 22.878], [10.154, 2.58, 16.745], [6.498, 0.9, 21.466], [3.997, 7.801, 17.35], [9.16, 9.817, 19.555], [6.728, 2.714, 23.361], [9.359, 6.008, 22.89], [3.884, 0.902, 21.517], [4.086, 5.99, 23.402], [0.105, 9.411, 18.096], [2.76, 1.098, 23.163], [2.27, 6.8, 15.256], [6.652, 2.125, 13.588], [9.48, 8.646, 15.257], [5.008, 2.757, 15.834], [0.914, 6.086, 14.458], [2.566, 0.779, 16.299], [1.575, 7.638, 17.87], [4.394, 6.314, 19.467], [5.431, 5.582, 15.652], [7.123, 5.838, 18.594], [10.448, 8.592, 13.628], [0.666, 9.075, 16.061], [9.584, 4.663, 18.494], [0.062, 3.046, 18.489], [0.567, 3.018, 15.235], [3.26, 9.694, 15.898], [7.479, 9.531, 12.861], [6.124, 9.562, 15.354], [2.442, 8.155, 16.254], [6.27, 2.553, 19.769], [9.556, 9.266, 11.336], [4.262, 4.226, 15.003]]}, "structure_after_r2SCAN": {"cell_angstrom": [10.5, 10.5, 29.0], "elements": "O O O Si O O O Si Si Si O O O O Si O O O O O O O O O O Si Si O O O Si Si O Si O O Si O O O Si Si Si O Si O O Si O O O O O O O O Si O Si O O Si Si O Si O Si Si O Si O O O Hf O O Hf O O Hf O O O Hf O O Hf Hf Hf O O Hf Hf O O O Hf Hf O O O O O O O Hf O Hf Hf Hf O O O O O O O Hf O O Hf O O Hf O Hf O O O Hf Hf O Hf O O O O O O O O Hf Hf O Al Te O Al Al O O O O O O O Al Al O O O Al O O Te", "tags": "100111011010110110000010100110101110001000001010011100100010110000110111221221111112122221112211212222122111121212221111221121111111212112222121111111111111111111111", "positions_angstrom": [[10.145, 2.218, 10.979], [8.244, 7.063, 5.23], [1.873, 1.411, 7.049], [2.456, 6.263, 11.804], [1.162, 5.927, 12.683], [2.315, 6.079, 10.219], [1.326, 9.439, 7.318], [6.661, 6.518, 10.624], [10.449, 2.989, 9.568], [7.905, 9.722, 8.525], [5.623, 0.794, 13.338], [9.821, 8.393, 6.508], [7.774, 7.418, 11.395], [10.01, 6.81, 15.356], [4.308, 3.884, 6.438], [2.669, 1.575, 11.152], [4.187, 3.567, 10.77], [9.495, 9.501, 8.855], [7.973, 9.884, 5.314], [5.726, 4.216, 5.715], [7.394, 2.097, 5.582], [3.8, 10.243, 7.543], [9.928, 0.681, 13.118], [7.485, 3.846, 7.631], [7.331, 5.945, 9.294], [7.238, 3.66, 6.018], [0.405, 1.994, 6.798], [7.968, 2.44, 12.385], [6.23, 5.218, 11.507], [1.698, 5.361, 7.785], [4.472, 8.374, 11.708], [2.68, 9.256, 8.166], [1.562, 3.337, 9.653], [2.696, 10.485, 11.007], [10.292, 3.125, 13.607], [7.784, 0.582, 7.644], [1.443, 4.853, 6.254], [3.001, 4.612, 5.744], [3.701, 5.36, 12.483], [8.394, 4.509, 5.24], [8.338, 4.94, 8.489], [3.43, 1.327, 7.438], [1.965, 6.646, 8.724], [0.536, 7.417, 8.781], [8.018, 9.021, 11.356], [4.382, 4.26, 8.042], [9.43, 4.265, 9.507], [0.031, 8.687, 7.91], [7.431, 8.528, 7.486], [2.226, 9.801, 9.633], [4.188, 9.885, 11.23], [5.231, 8.533, 13.133], [0.649, 3.451, 6.161], [0.347, 5.81, 5.451], [7.272, 9.663, 10.042], [4.195, 2.248, 6.351], [9.213, 5.822, 5.766], [9.158, 5.789, 7.393], [4.887, 4.446, 11.854], [9.852, 1.128, 5.918], [1.61, 10.014, 12.118], [9.557, 2.197, 12.502], [8.248, 0.815, 6.09], [3.086, 7.684, 8.105], [8.273, 8.459, 6.071], [10.147, 2.132, 8.194], [0.068, 9.872, 12.434], [3.023, 2.713, 10.022], [3.798, 1.894, 8.91], [6.107, 9.802, 13.639], [3.026, 7.747, 12.036], [5.31, 7.466, 10.639], [9.261, 1.053, 21.351], [5.338, 9.89, 22.052], [9.206, 10.374, 16.823], [4.064, 2.747, 23.25], [5.537, 6.21, 21.739], [3.651, 2.634, 19.22], [9.572, 7.835, 20.865], [3.121, 4.631, 19.297], [7.158, 3.371, 17.366], [8.908, 2.198, 18.802], [7.57, 1.938, 14.962], [2.957, 7.773, 22.996], [6.485, 8.216, 17.712], [1.169, 4.423, 21.556], [5.431, 2.677, 21.709], [7.891, 1.01, 22.887], [0.5, 6.419, 21.539], [4.039, 1.012, 17.324], [0.946, 2.258, 19.736], [7.602, 0.702, 19.545], [2.717, 4.426, 22.859], [3.518, 9.728, 23.444], [8.999, 3.869, 21.014], [7.291, 6.789, 20.748], [0.099, 2.621, 21.816], [2.652, 0.856, 19.262], [6.137, 8.158, 22.541], [6.986, 5.998, 23.237], [3.924, 4.33, 21.214], [6.452, 4.396, 21.332], [4.472, 4.512, 17.757], [8.851, 9.531, 22.85], [1.263, 8.368, 22.086], [0.335, 5.957, 17.244], [1.564, 0.522, 17.594], [5.174, 9.686, 16.943], [7.839, 4.074, 19.166], [8.112, 7.632, 22.411], [3.962, 9.743, 19.156], [9.26, 2.68, 23.369], [2.114, 2.159, 15.251], [1.586, 2.756, 23.421], [1.688, 6.182, 23.3], [1.241, 0.764, 21.881], [6.863, 9.369, 20.176], [7.888, 7.861, 19.136], [1.345, 9.603, 19.735], [1.913, 6.376, 20.032], [10.349, 9.86, 21.288], [3.991, 7.8, 21.338], [9.585, 7.589, 17.947], [5.27, 2.594, 17.762], [6.275, 0.067, 23.627], [5.499, 6.321, 17.43], [1.542, 4.42, 18.085], [0.75, 4.782, 15.55], [5.375, 3.617, 13.28], [3.123, 7.931, 19.27], [8.37, 1.738, 16.634], [6.616, 0.7, 17.763], [8.023, 4.324, 22.734], [10.222, 2.603, 16.626], [6.554, 0.949, 21.323], [4.055, 7.827, 17.212], [9.232, 9.881, 19.41], [6.785, 2.763, 23.217], [9.416, 6.056, 22.747], [3.941, 0.951, 21.373], [4.142, 6.038, 23.258], [0.174, 9.458, 17.965], [2.817, 1.146, 23.02], [2.3, 6.813, 15.175], [6.68, 2.157, 13.481], [9.539, 8.681, 15.129], [5.023, 2.815, 15.725], [0.947, 6.11, 14.366], [2.636, 0.824, 16.164], [1.645, 7.704, 17.744], [4.472, 6.362, 19.332], [5.451, 5.605, 15.516], [7.191, 5.884, 18.432], [10.516, 8.624, 13.535], [0.715, 9.111, 15.942], [9.647, 4.705, 18.363], [0.119, 3.093, 18.351], [0.626, 3.056, 15.122], [3.319, 9.731, 15.784], [7.532, 9.585, 12.83], [6.185, 9.605, 15.275], [2.498, 8.198, 16.119], [6.331, 2.604, 19.635], [9.594, 9.332, 11.297], [4.293, 4.262, 14.854]]}, "run_times": ["melt and quench of 2 cells with the learned potential PET-MAD, 64 runs (165 atoms): 1,908 to 4,987 s each on 4 vCPUs (AMD EPYC, Intel Xeon).", "r²SCAN relaxation, 128 runs (165 atoms): 108 to 736 s each on 16 vCPUs (AMD EPYC, Intel Xeon).", "HSE06 single point, 4 runs (165 atoms): 373 to 729 s each on 16 vCPUs (AMD EPYC, Intel Xeon)."]}